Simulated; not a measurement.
{"formula": "EuNbO3", "space_group": "Imma", "property": "optical response and colour of a metal", "method": {"name": "r²SCAN", "program": "dft", "known_error": "In our tests on 21 metals, its reflectance near 633 nm missed the measured one by 4 percentage points in the median, but by 19 to 28 in copper, TiN and AuAl₂, and in an earlier test by 38 in VN."}, "notes": ["The spectrum is that of independent particles, without local fields or spin–orbit coupling. The free electrons' damping isn't calculated, but taken as 0.1 eV. The transitions between bands are smeared by 0.1 eV, and their lifetimes, which would smooth peaks and dips, are left out.", "A reflectance is a flat surface's at normal incidence, and the colour is that of its mirror reflection in daylight. They and ε are means over polarisations. The film is free-standing and has that mean ε, and the sunlight is AM1.5G. The sphere is far smaller than the wavelength, and a value for a range is a mean over photon energy. The dip is the lowest clear local minimum from 390 to 750 nm, and its place is only rough.", "These are the figures of the magnetic order that is given, and can change much with that order. The plasma energy and colour can be far off if the moments are false. r²SCAN misplaces the f levels of Eu, so the transitions from or to them are unreliable.", "The lowest plasmon is taken as the first energy at which ε₁ rises through zero with an ε₂ under 2, or under 5 if that zero is sharp. The strongest peak of energy loss can lie far higher.", "The remaining notes are on the crystal's structure and ground state.", "r²SCAN puts Eu's filled 4f levels too high, which narrows the gap of a compound of divalent Eu or closes it, and its volume can be 5% too small.", "Without a U, r²SCAN can turn an insulating oxide or halide with moments into a metal.", "r²SCAN can choose the wrong magnetic order in a metal."], "caution": "The crystal's structure or ground state is in some doubt; see the notes after the results.", "values": {"unscreened_plasma_energy_of_free_electrons_eV": 4.24, "polarisation_of_plasmon_and_onset": "none, as they are those of the mean ε", "lowest_plasmon_eV": 2.34, "interband_onset_eV": null, "width_of_clear_window_above_plasmon_eV": 0.0, "reflectance_percent": {"450 nm": 4, "550 nm": 28, "633 nm": 42, "650 nm": 43}, "permittivity_at_633_nm": {"ε1": -1.8, "ε2": 2.9}, "dip_in_reflectance": {"wavelength_nm": 460, "reflectance_percent": 4}, "interband_ε2": {"0.5 eV": 2.4, "0.75 eV": 7.2, "1 eV": 11, "1.25 eV": 5.4, "1.5 eV": 3.8, "2 eV": 2.5, "3 eV": 0.9, "5 eV": 1.3}, "plasmonic_quality_−ε1/ε2_at_633_nm": 0.63, "colour_CIELAB": {"L*": 60, "a*": 12, "b*": 55, "C*": 57}, "sunlight_absorbed_by_an_opaque_piece_percent": 52, "daylight_through_a_10_nm_film_percent": 82, "width_of_hyperbolic_range_eV": 0.0, "absorption_of_a_small_sphere_in_water_um2_per_um3": {"400 to 700 nm": 27, "700 to 1350 nm": 24}, "mean_interband_ε2_from_800_to_2500_nm": 6.6}, "structure": {"cell": {"a": 5.668, "b": 7.99, "c": 5.722}, "sites": [["Eu", "4e", 0, 0.25, 0.4931], ["Nb", "4a", 0, 0, 0], ["O", "4e", 0, 0.25, 0.9363], ["O", "8g", 0.25, 0.0339, 0.25]], "relaxed_in": "r²SCAN", "starting_structure": "a measured one from the Crystallography Open Database"}, "ground_state": {"method": "r²SCAN", "program": "dft", "energy_above_hull_meV_per_atom": 22, "magnetic_order": "ferromagnetic", "kind_of_order_is_decided_in_this_method": false}, "notes_on_the_results": {"notes": ["The free electrons' plasma energy is 4.24 eV (4.3 along a, 4.2 along b and 4.2 along c). With the transitions between bands, the lowest plasmon lies at 2.34 eV, where the mean ε₁ rises through zero and ε₂, with the free electrons' part, is 1.4. By axis, the lowest plasmons are: 2.42 eV along a, 2.22 eV along b and 2.39 eV along c.", "Up to 8 eV, the mean ε₂ of the transitions between bands has local peaks of 12 at 1.0 eV, 1.5 at 3.7 eV and 6.4 at 6.3 eV. It is already over 1 at 0.3 eV, the lowest energy that is looked at, so no onset is given. But it falls under 1 higher up. Counting only energies below 5 eV, it stays there longest from 2.56 eV, and that stretch ends at 3.15 eV. It is over 1 at the plasmon, so no clear window, in which it would stay under 1, opens there.", "At 633 nm, depending on the polarisation, it reflects 45% along a, 40% along b and 42% along c, a contrast of 5 points.", "Between 0.5 and 5 eV, a small sphere of it in water absorbs with its most prominent peak at 1.72 eV, where its cross-section for each volume is 58 μm² per μm³ and ε is −2.9 + 2.9i for the polarisation that absorbs most. The sphere's plasmon needs ε₁ near −3.5 and a small ε₂.", "From 2.23 eV to 2.42 eV, ε₁ is negative for one polarisation and positive for another. But to count as hyperbolic it has to be larger in size than ε₂ in both, and no such range is 0.05 eV wide. Within that stretch it comes nearest at 2.31 eV, where ε is −0.57 + 1.5i along a, 0.53 + 1.5i along b and −0.51 + 1.3i along c.", "The remaining notes are on the crystal's structure and ground state.", "The magnetic order is undecided, since the lowest states are too close to rank with confidence."]}, "run_times": {"this_property": ["r²SCAN single point with independent-particle optics (10 atoms, 864 k-points, 76 empty bands, spin-polarised): 59 min on 16 vCPUs (AMD EPYC)."]}}